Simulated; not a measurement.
{"formula": "BaNpO3", "space_group": "Pm-3m", "property": "Mössbauer parameters", "of": {"nucleus": "237Np"}, "method": {"name": "r²SCAN", "program": "dft", "known_error": "In our tests its isomer shifts missed 6 measured ones by 6 mm/s on average, of a range of 92."}, "notes": ["The parameters are for atoms at rest. They are calculated with harder PAW data than usual. Velocities are for the γ ray of 59.54 keV. They are calculated without the U, on the structure and in the magnetic order that r²SCAN+U gave.", "The isomer shift is against NpAl₂, from the density at the nucleus by a straight line that is fitted to the measured shifts of 6 sites. So few sites, of which only one is in a metal, make the known error itself unsure. The one of Np(VI) was missed by 16 mm/s when it was left out of the fit.", "The remaining notes are on the crystal's structure and ground state.", "A real form can lie above another if it is made at high pressure or temperature. DFT can also misrank two forms, as r²SCAN puts rutile above anatase, and hcp Co above bcc.", "The ground state's moments on neptunium are the spins alone, without the orbital moments that spin–orbit coupling brings. The real moments on neptunium, and their order, may be quite different, or they may vanish.", "With spin–orbit coupling a gap in r²SCAN+U is usually too narrow, so it needn't be nearer the real one than the gap without.", "r²SCAN+U can choose the wrong magnetic order, or give one to a crystal that really has none."], "caution": "The crystal's structure or ground state is in some doubt; see the notes after the results.", "structure": {"cell": {"a": 4.443}, "sites": [["Ba", "1a", 0, 0, 0], ["Np", "1b", 0.5, 0.5, 0.5], ["O", "3c", 0, 0.5, 0.5]], "relaxed_in": "r²SCAN+U (U = 1 eV on Np)", "starting_structure": "a calculated one from the Materials Project"}, "values": {"sites": {"Np": {"isomer_shift_mm_per_s": -11, "quadrupole_coupling_mm_per_s": 0}}}, "ground_state": {"method": "r²SCAN+U", "program": "dft", "energy_above_hull_meV_per_atom": 45, "magnetic_order": "antiferromagnetic"}, "notes_on_the_results": {"notes": ["No hyperfine field is given, since at Np it usually comes mostly from the 5f electrons' orbital moment, which needs spin–orbit coupling.", "The remaining notes are on the crystal's structure and ground state.", "The crystal lies 45 meV per atom above another structure of this formula, one built by analogy with a form of BaPuO₃, in space group Pnma.", "The electrons with a U may settle in several states, and this is the lowest that a search found in this cell."]}, "run_times": {"this_property": ["r²SCAN single point, 2 runs (10 atoms, spin-polarised): 12 s (4×4×4 k-mesh) and 21 s (6×6×6 k-mesh) on 4 vCPUs (AMD EPYC).", "r²SCAN single point with electric field gradients (10 atoms, 6×6×6 k-mesh, spin-polarised, 800 eV cutoff): 49 s on 4 vCPUs (AMD EPYC).", "Together these used 5.5 vCPU-minutes."]}}